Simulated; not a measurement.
{"formula": "Sc3IrGa2AlGe2", "space_group": "Amm2", "property": "orbital make-up of the electronic states", "method": {"name": "r²SCAN, with Löwdin's projections of the states", "program": "our DFT code", "known_error": "In our tests on 61 crystals, our DFT code and VASP agreed within 0.05 eV on a centre and 1 point on a share nine times in ten, but another choice of orbitals often changes a share by 10 to 60% of itself, and typically moves a centre by 0.1 eV, or by 0.3 for an early metal's d and 0.7 for a metal's p."}, "notes": ["Our DFT code projects the states on free atoms' orbitals, made orthogonal by Löwdin's method, and our own script averages over energy, so counts and shares are approximate.", "A shell's centre is the mean energy of the middle 80% of its filled states, over all its element's atoms, and its marks are the means around their 10% and 90% points. Its count includes its share of the bonds, so a formally empty shell has one too.", "Energies are from the Fermi level, and states are counted down to −12 eV, or −17 for Sc 3d, Ga 4s, Ga 4p, Al 3p, Ge 4s and Ge 4p. A shell may have gaps between its marks, so its centre is a mean and needn't be a level. Weight in a distant band can pull a mark far out, and the centre too.", "Densities of states are of both spins, and are converged to about 5%, except beside narrow peaks and in dips. Those at the Fermi level are averaged over about 0.1 eV, so beside a steep edge they take in its tail.", "The rest of the states lies in shells that aren't named, such as most elements' outer s, or in no orbital, as between the atoms. Most metals' empty p shells aren't projected on, so their neighbours' counts and shares take in part of that weight.", "The d shell of Sc is wide enough to take in part of the neighbours' states, so its weight in the filled states and at the Fermi level can be too high.", "These states are calculated without spin–orbit coupling, which would split Ir 5d."], "values": {"filled_shells": {"Sc 3d": {"electrons_per_atom": 1.9, "centre_eV": -2.53, "lower_mark_eV": -6.7, "upper_mark_eV": -0.5}, "Ir 5d": {"electrons_per_atom": 8.1, "centre_eV": -3.47, "lower_mark_eV": -5.2, "upper_mark_eV": -2.0}, "Ga 4s": {"electrons_per_atom": 1.1, "centre_eV": -7.67, "lower_mark_eV": -10.9, "upper_mark_eV": -3.0}, "Ga 4p": {"electrons_per_atom": 2.3, "centre_eV": -4.28, "lower_mark_eV": -9.4, "upper_mark_eV": -1.3}, "Al 3p": {"electrons_per_atom": 2.2, "centre_eV": -4.42, "lower_mark_eV": -9.6, "upper_mark_eV": -1.3}, "Ge 4s": {"electrons_per_atom": 1.3, "centre_eV": -9.55, "lower_mark_eV": -11.2, "upper_mark_eV": -5.0}, "Ge 4p": {"electrons_per_atom": 3.2, "centre_eV": -3.55, "lower_mark_eV": -7.0, "upper_mark_eV": -1.7}}, "states_at_the_fermi_level_per_eV_per_atom": 0.26, "mean_states_per_eV_per_atom_in_ranges_from_the_fermi_level": {"−1.5 to 0 eV": 0.29, "−0.3 to 0 eV": 0.22, "0 to 0.3 eV": 0.31, "0 to 1.5 eV": 0.62}, "shares_at_the_fermi_level_percent": {"Sc 3d": 65, "Ga 4p": 10, "Ir 5d": 7, "Ge 4p": 5, "Al 3p": 4, "Ga 4s": 1, "Ge 4s": 1, "the rest": 6}, "states_at_the_fermi_level_per_eV_per_atom_of_its_element": {"Sc 3d": 0.5, "Ir 5d": 0.17, "Ga 4s": 0.012, "Ga 4p": 0.12, "Al 3p": 0.1, "Ge 4s": 0.009, "Ge 4p": 0.062}}, "structure": {"cell": {"a": 4.062, "b": 11.586, "c": 6.636}, "sites": [["Sc", "2a", 0, 0, 0], ["Sc", "4d", 0, 0.207, 0.3826], ["Ir", "2a", 0, 0, 0.5838], ["Ga", "4e", 0.5, 0.1212, 0.7063], ["Al", "2b", 0.5, 0, 0.355], ["Ge", "4e", 0.5, 0.1648, 0.0896]], "relaxed_in": "r²SCAN", "starting_structure": "a calculated one from the Open Quantum Materials Database"}, "ground_state": {"method": "r²SCAN", "program": "our DFT code", "energy_above_hull_meV_per_atom": 0, "magnetic_order": "none"}, "notes_on_the_results": {"notes": ["Within 1.5 eV of the Fermi level the density of states, per eV and atom and averaged over about 0.1 eV, is highest (1.02) at +0.90 eV. Within 1.5 eV of the Fermi level it is lowest (0.15) at −0.70 eV."]}, "run_times": {"this_property": ["Our DFT code, r²SCAN single point with density of states (9 atoms, 324 k-points, 2,304-point k-mesh for the density of states): 42 s on 16 vCPUs (AMD EPYC)."]}}